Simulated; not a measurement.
{"formula": "CsYS4", "space_group": "P4/nbm", "property": "relaxed structure and formation energy", "method": {"name": "r²SCAN+rVV10", "program": "dft", "known_error": "On compounds with a large volume per atom in our tests, it missed measured formation enthalpies by 0.06 eV per atom and volumes by 1.7% on average. Its competing phases and elements may have used any of our builds. Put on one zero, their energies agreed within 0.13 meV per atom in nine of ten, but about one magnetic run in fifty ended in another state."}, "notes": ["A learned potential took the relaxation's first steps, and DFT finished it. No distortion of lower symmetry was looked for, except any that an order of spins or orbitals brings, so the crystal may be unstable against one.", "The hull is built from a list of measured and predicted phases of these elements, in the same method. Most of those were relaxed by a learned potential and then loosely by DFT, which in a few left the potential's cell as it was.", "In our tests the cohesive energies of 22 transition metals missed by 0.4 eV per atom on average, and a compound carries its elements' errors in proportion.", "The formation energy is relative to bcc Cs, hcp Y (ferromagnetic in r²SCAN+rVV10, unlike the real metal; the moments lower that metal by about 40 meV per Y atom) and orthorhombic S₈.", "Our list of phases has no other structure of this formula, so none was compared.", "The gap in r²SCAN+rVV10 is typically 20 to 30% too narrow, by our tests."], "values": {"formation_energy_eV_per_atom": -1.471, "energy_above_hull_meV_per_atom": 2, "cohesive_energy_eV_per_atom": 4.38, "band_gap_eV": 1.36, "gap_is_direct": false, "least_direct_gap_eV": 1.6, "density_g_per_cm3": 3.84, "volume_Å3_per_atom": 25.23, "magnetic_order": "none", "dimensions_of_bonding": 3, "is_polar": false, "nearest_neighbours_Å": {"S–S": 2.11, "Y–S": 2.85, "Cs–S": 3.56}, "neighbours": {"Cs": "8 S at 3.56 Å", "Y": "8 S at 2.85 Å [YS₈ square antiprism]", "S": "1 S at 2.11 Å, 2 Y at 2.85 Å and 2 Cs at 3.56 Å"}, "lowest_mixture_of_other_formulas": [{"formula": "CsS3", "space_group": "P-1", "share_of_atoms": 0.5, "formation_energy_eV_per_atom": -0.687, "structure_is_from": "the Materials Project"}, {"formula": "CsY3S5", "space_group": "Pnma", "share_of_atoms": 0.375, "formation_energy_eV_per_atom": -2.333, "structure_is_by_analogy": true}, {"formula": "YS2", "space_group": "P2_1/c", "share_of_atoms": 0.125, "formation_energy_eV_per_atom": -2.037, "structure_is_by_analogy": true}], "energy_above_that_mixture_meV_per_atom": 2}, "structure": {"origin_choice": 2, "cell": {"a": 5.943, "c": 8.57}, "sites": [["Cs", "2a", 0.25, 0.25, 0], ["Y", "2b", 0.25, 0.25, 0.5], ["S", "8m", 0.1248, 0.8752, 0.3119]], "relaxed_in": "r²SCAN+rVV10", "before_relaxation": {"source": "a calculated one, made by putting other elements into a structure from the Materials Project or the Crystallography Open Database and relaxing it with the learned potential PET-OMat", "space_group": "P4/nbm", "origin_choice": 2, "cell": {"a": 5.992, "c": 8.671}, "sites": [["Cs", "2a", 0.25, 0.25, 0], ["Y", "2b", 0.25, 0.25, 0.5], ["S", "8m", 0.1254, 0.8746, 0.3143]]}}, "notes_on_the_results": {"notes": ["Through its 8 S, Y shares edges with 4 Y. That count leaves out Cs.", "The relaxed crystal is itself among the listed phases, one from Alexandria.", "No moments survive from a start with parallel spins.", "The band gap is indirect, from Γ to a point near k = (0.29, 0.29, 0). The least direct gap lies at Γ. Here k is in the reciprocal axes of the conventional cell."]}, "run_times": {"relaxation_and_ground_state": ["r²SCAN+rVV10 single point, 2 runs (12 atoms): 7 s (150 k-points) and 8 s (36 k-points, spin-polarised) on 4 vCPUs (AMD EPYC 9R45).", "r²SCAN+rVV10 relaxation (12 atoms, 36 k-points, 5 steps): 11 s on 4 vCPUs (Intel Xeon 6975P-C).", "r²SCAN+rVV10 single point with band energies, 2 runs (12 atoms, 36 k-points): 4 s (bands at 17 k-points) and 9 s (bands at 65 k-points) on 16 vCPUs (AMD EPYC).", "Together these used 5.2 vCPU-minutes."]}}